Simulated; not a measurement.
{"material": "amorphous Ta₀.₉Ga₀.₁O₂.₄ on 4H-SiC", "family": "amorphous insulators on GaN and silicon carbide", "design": {"channel": "4H-SiC", "host": "Ta", "guest": "Ga", "share": 0.1, "nitrogen": 0}, "what": "one periodic stack of amorphous Ta₀.₉Ga₀.₁O₂.₄ and 4H-SiC(0001), with two interfaces", "formula": "Ga3Ta25C120H24O79Si120", "method": "Quenched from the melt with the learned potential PET-MAD, and partly relaxed in r²SCAN with the channel's inner planes held. The barriers use this stack's line-up, HSE06 edges for the channel, and dielectric-dependent PBE0 edges for the vibrating glass. The channel is two mirrored halves, whose backs are capped with hydrogen and face each other across a gap.", "check_against_measurements": {"summary": "Barriers for holes were compared with 18 photoemission values from three groups, mostly of simple oxides on GaN. A change of insulator within one group's values was 0.63 eV off, against 1.03 eV for predicting no change, but among the metal oxides alone it was hardly better than predicting no change. Barriers for electrons failed the same check (1.6 eV off, no better than no change), and oxynitrides, the interface's own dipole and the other properties are unchecked.", "properties": {"barrier for holes": {"bar": "missed, with an error in a change of 0.63 eV, where 0.5 was allowed and predicting no change gives 1.03", "least_change_taken_as_resolved": "0.65 eV"}}, "failed": {"barrier for electrons": "an error in a change of 1.63 eV, against a bar of 0.50 and 1.60 for predicting no change"}}, "known_limit": "Against 12 measured cases on GaN and SiC, ten of this method's conduction edges were within about 0.8 eV, as often high as low. MgO's was about 3 eV too low, and that of an oxide of Al and Ti 1.5 eV too high. So a change in the barrier for electrons between insulators was no better than predicting none.", "caveats": ["By our own rule, a cell is partly crystallised if its cations' strongest Bragg peak is over half a perfect crystal's. Glassy ones have 0.15 to 0.4 of it, and some lie between.", "The hybrid's gaps of these glasses can miss those of real films by about 2 eV either way. Silica's is 9.9 eV against a measured 8.9 (Afanas'ev and Stesmans, 2000), and MgO's barriers on GaN are 2.3 eV for holes and 0.1 for electrons, against a measured 1.2 and 2.8 (Supardan and colleagues, 2019)."], "quench_ps": 13.8, "partly_crystallised": false, "strongest_bragg_peak_of_the_cations": 0.339, "barriers_ev": {"electrons": 0.354, "holes": 2.164}, "r2scan_gap_at_one_k_point_ev": 2.529, "largest_force_left_ev_angstrom": 0.078, "structure_from_learned_potential": {"lattice_angstrom": [[9.228, 5.328, 0.0], [-9.228, 5.328, 0.0], [0.0, 0.0, 46.202]], "sites_fractional": [["Si", 0.9939, 0.5034, 0.5924], ["Si", 0.1639, 0.8323, 0.5939], ["Si", 0.9973, 0.0065, 0.5944], ["Si", 0.1707, 0.3339, 0.5917], ["Si", 0.323, 0.6626, 0.5939], ["Si", 0.3278, 0.1628, 0.593], ["Si", 0.5, 0.5062, 0.5941], ["Si", 0.6615, 0.8352, 0.5931], ["Si", 0.4938, 0.9986, 0.5931], ["Si", 0.6651, 0.335, 0.5937], ["Si", 0.8271, 0.6653, 0.5943], ["Si", 0.8298, 0.1684, 0.5931], ["C", 0.1619, 0.6667, 0.5791], ["C", 0.3295, 0.9982, 0.5791], ["C", 0.1647, 0.1654, 0.5785], ["C", 0.333, 0.5028, 0.5795], ["C", 0.4931, 0.831, 0.5802], ["C", 0.4967, 0.3342, 0.5812], ["C", 0.6658, 0.6707, 0.5795], ["C", 0.8289, 0.0012, 0.5798], ["C", 0.6625, 0.1665, 0.5802], ["C", 0.8281, 0.5008, 0.5789], ["C", 0.9964, 0.835, 0.5818], ["C", 0.9993, 0.3355, 0.5802], ["Si", 0.166, 0.6668, 0.5386], ["Si", 0.3325, 0.9994, 0.5386], ["Si", 0.1663, 0.166, 0.5384], ["Si", 0.3336, 0.5008, 0.5387], ["Si", 0.4985, 0.8325, 0.539], ["Si", 0.4994, 0.3336, 0.5394], ["Si", 0.6668, 0.6675, 0.5388], ["Si", 0.8326, 0.0, 0.5389], ["Si", 0.6659, 0.1666, 0.5389], ["Si", 0.8323, 0.5004, 0.5385], ["Si", 0.9993, 0.8337, 0.5397], ["Si", 0.9999, 0.3338, 0.5389], ["C", 0.1667, 0.5, 0.5251], ["C", 0.3333, 0.8333, 0.5251], ["C", 0.1667, 1.0, 0.5251], ["C", 0.3333, 0.3333, 0.5251], ["C", 0.5, 0.6667, 0.5251], ["C", 0.5, 0.1667, 0.5251], ["C", 0.6667, 0.5, 0.5251], ["C", 0.8333, 0.8333, 0.5251], ["C", 0.6667, 1.0, 0.5251], ["C", 0.8333, 0.3333, 0.5251], ["C", 0.0, 0.6667, 0.5251], ["C", 0.0, 0.1667, 0.5251], ["Si", 0.1667, 0.5, 0.4841], ["Si", 0.3333, 0.8333, 0.4841], ["Si", 0.1667, 1.0, 0.4841], ["Si", 0.3333, 0.3333, 0.4841], ["Si", 0.5, 0.6667, 0.4841], ["Si", 0.5, 0.1667, 0.4841], ["Si", 0.6667, 0.5, 0.4841], ["Si", 0.8333, 0.8333, 0.4841], ["Si", 0.6667, 1.0, 0.4841], ["Si", 0.8333, 0.3333, 0.4841], ["Si", 0.0, 0.6667, 0.4841], ["Si", 0.0, 0.1667, 0.4841], ["C", 0.1667, 0.6667, 0.4705], ["C", 0.3333, 0.0, 0.4705], ["C", 0.1667, 0.1667, 0.4705], ["C", 0.3333, 0.5, 0.4705], ["C", 0.5, 0.8333, 0.4705], ["C", 0.5, 0.3333, 0.4705], ["C", 0.6667, 0.6667, 0.4705], ["C", 0.8333, 0.0, 0.4705], ["C", 0.6667, 0.1667, 0.4705], ["C", 0.8333, 0.5, 0.4705], ["C", 0.0, 0.8333, 0.4705], ["C", 0.0, 0.3333, 0.4705], ["Si", 0.1667, 0.6667, 0.4296], ["Si", 0.3333, 0.0, 0.4296], ["Si", 0.1667, 0.1667, 0.4296], ["Si", 0.3333, 0.5, 0.4296], ["Si", 0.5, 0.8333, 0.4296], ["Si", 0.5, 0.3333, 0.4296], ["Si", 0.6667, 0.6667, 0.4296], ["Si", 0.8333, 0.0, 0.4296], ["Si", 0.6667, 0.1667, 0.4296], ["Si", 0.8333, 0.5, 0.4296], ["Si", 0.0, 0.8333, 0.4296], ["Si", 0.0, 0.3333, 0.4296], ["C", 1.0, 0.5, 0.4161], ["C", 0.1667, 0.8333, 0.4161], ["C", 0.0, 0.0, 0.4161], ["C", 0.1667, 0.3333, 0.4161], ["C", 0.3333, 0.6667, 0.4161], ["C", 0.3333, 0.1667, 0.4161], ["C", 0.5, 0.5, 0.4161], ["C", 0.6667, 0.8333, 0.4161], ["C", 0.5, 1.0, 0.4161], ["C", 0.6667, 0.3333, 0.4161], ["C", 0.8333, 0.6667, 0.4161], ["C", 0.8333, 0.1667, 0.4161], ["Si", 1.0, 0.5, 0.3752], ["Si", 0.1667, 0.8333, 0.3752], ["Si", 0.0, 0.0, 0.3752], ["Si", 0.1667, 0.3333, 0.3752], ["Si", 0.3333, 0.6667, 0.3752], ["Si", 0.3333, 0.1667, 0.3752], ["Si", 0.5, 0.5, 0.3752], ["Si", 0.6667, 0.8333, 0.3752], ["Si", 0.5, 1.0, 0.3752], ["Si", 0.6667, 0.3333, 0.3752], ["Si", 0.8333, 0.6667, 0.3752], ["Si", 0.8333, 0.1667, 0.3752], ["C", 0.1667, 0.6667, 0.3615], ["C", 0.3333, 0.0, 0.3615], ["C", 0.1667, 0.1667, 0.3615], ["C", 0.3333, 0.5, 0.3615], ["C", 0.5, 0.8333, 0.3615], ["C", 0.5, 0.3333, 0.3615], ["C", 0.6667, 0.6667, 0.3615], ["C", 0.8333, 0.0, 0.3615], ["C", 0.6667, 0.1667, 0.3615], ["C", 0.8333, 0.5, 0.3615], ["C", 0.0, 0.8333, 0.3615], ["C", 0.0, 0.3333, 0.3615], ["H", 0.1667, 0.6667, 0.3383], ["H", 0.3333, 0.0, 0.3383], ["H", 0.1667, 0.1667, 0.3383], ["H", 0.3333, 0.5, 0.3383], ["H", 0.5, 0.8333, 0.3383], ["H", 0.5, 0.3333, 0.3383], ["H", 0.6667, 0.6667, 0.3383], ["H", 0.8333, 0.0, 0.3383], ["H", 0.6667, 0.1667, 0.3383], ["H", 0.8333, 0.5, 0.3383], ["H", 0.0, 0.8333, 0.3383], ["H", 0.0, 0.3333, 0.3383], ["Si", 0.0053, 0.5025, 0.9998], ["Si", 0.1713, 0.8384, 0.9978], ["Si", 0.9983, 0.0005, 0.0008], ["Si", 0.1701, 0.3364, 0.0004], ["Si", 0.3362, 0.668, 0.0008], ["Si", 0.3342, 0.17, 0.0003], ["Si", 0.5007, 0.5008, 0.0], ["Si", 0.6693, 0.8389, 0.9996], ["Si", 0.5055, 0.004, 0.9992], ["Si", 0.6686, 0.3388, 0.0003], ["Si", 0.8352, 0.6696, 0.0005], ["Si", 0.8344, 0.1704, 0.9999], ["C", 0.1697, 0.6715, 0.013], ["C", 0.3367, 0.0029, 0.0122], ["C", 0.1665, 0.1679, 0.0135], ["C", 0.3357, 0.5015, 0.0143], ["C", 0.5023, 0.8362, 0.0132], ["C", 0.5007, 0.3353, 0.0142], ["C", 0.6673, 0.6699, 0.0131], ["C", 0.8334, 0.0033, 0.0141], ["C", 0.6685, 0.1711, 0.0134], ["C", 0.8379, 0.5036, 0.0133], ["C", 0.0037, 0.8351, 0.0131], ["C", 0.0024, 0.335, 0.0133], ["Si", 0.1669, 0.6679, 0.0541], ["Si", 0.3339, 0.0003, 0.0539], ["Si", 0.1665, 0.167, 0.0545], ["Si", 0.3338, 0.5001, 0.0547], ["Si", 0.5006, 0.8339, 0.0543], ["Si", 0.5, 0.3335, 0.0546], ["Si", 0.6665, 0.6673, 0.0543], ["Si", 0.8331, 0.0005, 0.0546], ["Si", 0.6668, 0.1674, 0.0543], ["Si", 0.8344, 0.5007, 0.0544], ["Si", 0.001, 0.8333, 0.0543], ["Si", 0.0003, 0.3334, 0.0544], ["C", 0.1667, 0.5, 0.068], ["C", 0.3333, 0.8333, 0.068], ["C", 0.1667, 1.0, 0.068], ["C", 0.3333, 0.3333, 0.068], ["C", 0.5, 0.6667, 0.068], ["C", 0.5, 0.1667, 0.068], ["C", 0.6667, 0.5, 0.068], ["C", 0.8333, 0.8333, 0.068], ["C", 0.6667, 1.0, 0.068], ["C", 0.8333, 0.3333, 0.068], ["C", 0.0, 0.6667, 0.068], ["C", 0.0, 0.1667, 0.068], ["Si", 0.1667, 0.5, 0.109], ["Si", 0.3333, 0.8333, 0.109], ["Si", 0.1667, 1.0, 0.109], ["Si", 0.3333, 0.3333, 0.109], ["Si", 0.5, 0.6667, 0.109], ["Si", 0.5, 0.1667, 0.109], ["Si", 0.6667, 0.5, 0.109], ["Si", 0.8333, 0.8333, 0.109], ["Si", 0.6667, 1.0, 0.109], ["Si", 0.8333, 0.3333, 0.109], ["Si", 0.0, 0.6667, 0.109], ["Si", 0.0, 0.1667, 0.109], ["C", 0.1667, 0.6667, 0.1226], ["C", 0.3333, 0.0, 0.1226], ["C", 0.1667, 0.1667, 0.1226], ["C", 0.3333, 0.5, 0.1226], ["C", 0.5, 0.8333, 0.1226], ["C", 0.5, 0.3333, 0.1226], ["C", 0.6667, 0.6667, 0.1226], ["C", 0.8333, 0.0, 0.1226], ["C", 0.6667, 0.1667, 0.1226], ["C", 0.8333, 0.5, 0.1226], ["C", 0.0, 0.8333, 0.1226], ["C", 0.0, 0.3333, 0.1226], ["Si", 0.1667, 0.6667, 0.1635], ["Si", 0.3333, 0.0, 0.1635], ["Si", 0.1667, 0.1667, 0.1635], ["Si", 0.3333, 0.5, 0.1635], ["Si", 0.5, 0.8333, 0.1635], ["Si", 0.5, 0.3333, 0.1635], ["Si", 0.6667, 0.6667, 0.1635], ["Si", 0.8333, 0.0, 0.1635], ["Si", 0.6667, 0.1667, 0.1635], ["Si", 0.8333, 0.5, 0.1635], ["Si", 0.0, 0.8333, 0.1635], ["Si", 0.0, 0.3333, 0.1635], ["C", 1.0, 0.5, 0.177], ["C", 0.1667, 0.8333, 0.177], ["C", 0.0, 0.0, 0.177], ["C", 0.1667, 0.3333, 0.177], ["C", 0.3333, 0.6667, 0.177], ["C", 0.3333, 0.1667, 0.177], ["C", 0.5, 0.5, 0.177], ["C", 0.6667, 0.8333, 0.177], ["C", 0.5, 1.0, 0.177], ["C", 0.6667, 0.3333, 0.177], ["C", 0.8333, 0.6667, 0.177], ["C", 0.8333, 0.1667, 0.177], ["Si", 1.0, 0.5, 0.218], ["Si", 0.1667, 0.8333, 0.218], ["Si", 0.0, 0.0, 0.218], ["Si", 0.1667, 0.3333, 0.218], ["Si", 0.3333, 0.6667, 0.218], ["Si", 0.3333, 0.1667, 0.218], ["Si", 0.5, 0.5, 0.218], ["Si", 0.6667, 0.8333, 0.218], ["Si", 0.5, 1.0, 0.218], ["Si", 0.6667, 0.3333, 0.218], ["Si", 0.8333, 0.6667, 0.218], ["Si", 0.8333, 0.1667, 0.218], ["C", 0.1667, 0.6667, 0.2316], ["C", 0.3333, 0.0, 0.2316], ["C", 0.1667, 0.1667, 0.2316], ["C", 0.3333, 0.5, 0.2316], ["C", 0.5, 0.8333, 0.2316], ["C", 0.5, 0.3333, 0.2316], ["C", 0.6667, 0.6667, 0.2316], ["C", 0.8333, 0.0, 0.2316], ["C", 0.6667, 0.1667, 0.2316], ["C", 0.8333, 0.5, 0.2316], ["C", 0.0, 0.8333, 0.2316], ["C", 0.0, 0.3333, 0.2316], ["H", 0.1667, 0.6667, 0.2548], ["H", 0.3333, 0.0, 0.2548], ["H", 0.1667, 0.1667, 0.2548], ["H", 0.3333, 0.5, 0.2548], ["H", 0.5, 0.8333, 0.2548], ["H", 0.5, 0.3333, 0.2548], ["H", 0.6667, 0.6667, 0.2548], ["H", 0.8333, 0.0, 0.2548], ["H", 0.6667, 0.1667, 0.2548], ["H", 0.8333, 0.5, 0.2548], ["H", 0.0, 0.8333, 0.2548], ["H", 0.0, 0.3333, 0.2548], ["O", 0.512, 0.7028, 0.6758], ["O", 0.5349, 0.9413, 0.9072], ["O", 0.6079, 0.1096, 0.7975], ["Ta", 0.1068, 0.5802, 0.7361], ["O", 0.0646, 0.1704, 0.8042], ["O", 0.6494, 0.8369, 0.6293], ["O", 0.9767, 0.6173, 0.6753], ["O", 0.1842, 0.8537, 0.9619], ["O", 0.1458, 0.9644, 0.6802], ["O", 0.0241, 0.9402, 0.839], ["O", 0.1546, 0.2867, 0.7478], ["Ta", 0.2992, 0.0013, 0.6575], ["O", 0.3202, 0.829, 0.6725], ["O", 0.1837, 0.3221, 0.6266], ["Ta", 0.4312, 0.9518, 0.8092], ["O", 0.4847, 0.5492, 0.781], ["Ga", 0.355, 0.6061, 0.7894], ["Ta", 0.182, 0.5277, 0.9387], ["O", 0.3149, 0.1347, 0.628], ["O", 0.4409, 0.7863, 0.8061], ["O", 0.1812, 0.5854, 0.7], ["O", 0.6326, 0.0061, 0.683], ["Ta", 0.1634, 0.327, 0.8818], ["O", 0.1865, 0.2014, 0.9114], ["O", 0.0927, 0.7493, 0.7367], ["Ta", 0.5151, 0.8721, 0.6598], ["O", 0.998, 0.04, 0.6288], ["O", 0.0368, 0.3742, 0.9116], ["O", 0.3478, 0.0346, 0.9041], ["Ta", 0.68, 0.4995, 0.9364], ["O", 0.0275, 0.501, 0.9646], ["O", 0.5858, 0.4468, 0.8259], ["Ta", 0.1831, 0.1126, 0.8225], ["O", 0.0141, 0.8661, 0.919], ["O", 0.1994, 0.6899, 0.919], ["Ta", 0.1416, 0.6117, 0.6592], ["O", 0.8672, 0.6328, 0.8344], ["O", 0.3215, 0.9218, 0.7738], ["Ta", 0.5544, 0.243, 0.7159], ["O", 0.0042, 0.2666, 0.858], ["Ga", 0.8728, 0.3738, 0.8983], ["O", 0.7076, 0.3958, 0.788], ["O", 0.6564, 0.5214, 0.6762], ["O", 0.8235, 0.4965, 0.9156], ["O", 0.451, 0.1449, 0.68], ["O", 0.8058, 0.6493, 0.6299], ["Ta", 0.198, 0.9497, 0.7488], ["O", 0.5039, 0.3607, 0.9173], ["O", 0.2558, 0.9575, 0.826], ["O", 0.0619, 0.4064, 0.6626], ["O", 0.1959, 0.458, 0.8064], ["O", 0.8385, 0.1753, 0.6289], ["Ta", 0.3308, 0.3188, 0.9375], ["O", 0.4982, 0.4877, 0.9644], ["O", 0.8805, 0.3526, 0.8118], ["Ta", 0.1871, 0.8615, 0.9196], ["O", 0.9352, 0.4179, 0.7509], ["O", 0.1194, 0.7916, 0.8792], ["O", 0.9099, 0.4526, 0.8619], ["O", 0.8141, 0.8178, 0.6782], ["Ta", 0.6551, 0.6784, 0.6572], ["Ta", 0.8473, 0.8517, 0.9368], ["Ta", 0.0643, 0.7831, 0.8421], ["O", 0.5268, 0.0043, 0.964], ["O", 0.0246, 0.9799, 0.7327], ["O", 0.123, 0.0047, 0.7805], ["O", 0.6463, 0.1836, 0.7416], ["O", 0.2952, 0.6507, 0.6294], ["O", 0.6728, 0.3626, 0.9656], ["Ta", 0.0112, 0.2159, 0.6494], ["O", 0.3499, 0.0982, 0.7299], ["Ga", 0.9802, 0.9596, 0.6932], ["O", 0.326, 0.182, 0.965], ["Ta", 0.0758, 0.4572, 0.8349], ["O", 0.9992, 0.1353, 0.685], ["O", 0.9786, 0.9829, 0.9662], ["Ta", 0.7911, 0.4762, 0.6599], ["O", 0.515, 0.5349, 0.6285], ["O", 0.7023, 0.676, 0.9196], ["O", 0.6295, 0.2707, 0.8613], ["O", 0.9831, 0.5242, 0.6274], ["Ta", 0.7502, 0.4243, 0.8327], ["Ta", 0.521, 0.3989, 0.7856], ["O", 0.6837, 0.3459, 0.629], ["O", 0.1737, 0.8294, 0.6294], ["Ta", 0.5296, 0.0911, 0.8844], ["O", 0.4848, 0.9837, 0.8513], ["O", 0.8128, 0.9844, 0.9171], ["O", 0.8214, 0.1644, 0.9645], ["O", 0.4849, 0.99, 0.6288], ["O", 0.2418, 0.2399, 0.8544], ["O", 0.8224, 0.6718, 0.9649], ["O", 0.2274, 0.5101, 0.864], ["O", 0.7293, 0.3444, 0.6912], ["O", 0.3291, 0.653, 0.9657], ["O", 0.6821, 0.8588, 0.9635], ["Ta", 0.0296, 0.1228, 0.763], ["Ta", 0.7808, 0.2558, 0.774], ["O", 0.2627, 0.6284, 0.758], ["O", 0.3611, 0.2287, 0.7974], ["O", 0.1882, 0.3518, 0.9646], ["O", 0.8539, 0.131, 0.7661], ["O", 0.126, 0.6557, 0.8257], ["Ta", 0.6795, 0.0289, 0.9371], ["O", 0.5428, 0.3719, 0.7421], ["O", 0.307, 0.4734, 0.9167], ["O", 0.7157, 0.194, 0.9093]]}, "structure_after_r2scan": {"lattice_angstrom": [[9.228, 5.328, 0.0], [-9.228, 5.328, 0.0], [0.0, 0.0, 46.202]], "sites_fractional": [["Si", 0.9936, 0.5015, 0.5921], ["Si", 0.1636, 0.831, 0.5929], ["Si", 0.9972, 0.0042, 0.5937], ["Si", 0.1692, 0.3317, 0.5919], ["Si", 0.3224, 0.6606, 0.5937], ["Si", 0.3276, 0.1622, 0.5923], ["Si", 0.4994, 0.5047, 0.5944], ["Si", 0.6612, 0.8343, 0.5935], ["Si", 0.494, 0.9969, 0.5931], ["Si", 0.6649, 0.3341, 0.5934], ["Si", 0.8273, 0.665, 0.5941], ["Si", 0.83, 0.1665, 0.5932], ["C", 0.1615, 0.665, 0.5789], ["C", 0.3305, 0.9978, 0.5789], ["C", 0.1643, 0.1646, 0.5783], ["C", 0.3322, 0.5006, 0.5798], ["C", 0.493, 0.8297, 0.5804], ["C", 0.4966, 0.3337, 0.5812], ["C", 0.6651, 0.6697, 0.5797], ["C", 0.8284, 0.9996, 0.5798], ["C", 0.6626, 0.1653, 0.5805], ["C", 0.8281, 0.5001, 0.579], ["C", 0.9962, 0.8338, 0.5814], ["C", 0.9987, 0.3341, 0.5803], ["Si", 0.166, 0.6663, 0.5384], ["Si", 0.3329, 0.9993, 0.5384], ["Si", 0.1662, 0.1659, 0.5383], ["Si", 0.3335, 0.5003, 0.5388], ["Si", 0.4984, 0.8322, 0.539], ["Si", 0.4994, 0.3337, 0.5393], ["Si", 0.6667, 0.6674, 0.539], ["Si", 0.8324, 0.9996, 0.5389], ["Si", 0.6659, 0.1663, 0.539], ["Si", 0.8323, 0.5003, 0.5385], ["Si", 0.999, 0.8334, 0.5394], ["Si", 0.9998, 0.3335, 0.5389], ["C", 0.1667, 0.5, 0.5251], ["C", 0.3333, 0.8333, 0.5251], ["C", 0.1667, 1.0, 0.5251], ["C", 0.3333, 0.3333, 0.5251], ["C", 0.5, 0.6667, 0.5251], ["C", 0.5, 0.1667, 0.5251], ["C", 0.6667, 0.5, 0.5251], ["C", 0.8333, 0.8333, 0.5251], ["C", 0.6667, 1.0, 0.5251], ["C", 0.8333, 0.3333, 0.5251], ["C", 0.0, 0.6667, 0.5251], ["C", 0.0, 0.1667, 0.5251], ["Si", 0.1667, 0.5, 0.4841], ["Si", 0.3333, 0.8333, 0.4841], ["Si", 0.1667, 1.0, 0.4841], ["Si", 0.3333, 0.3333, 0.4841], ["Si", 0.5, 0.6667, 0.4841], ["Si", 0.5, 0.1667, 0.4841], ["Si", 0.6667, 0.5, 0.4841], ["Si", 0.8333, 0.8333, 0.4841], ["Si", 0.6667, 1.0, 0.4841], ["Si", 0.8333, 0.3333, 0.4841], ["Si", 0.0, 0.6667, 0.4841], ["Si", 0.0, 0.1667, 0.4841], ["C", 0.1667, 0.6667, 0.4705], ["C", 0.3333, 0.0, 0.4705], ["C", 0.1667, 0.1667, 0.4705], ["C", 0.3333, 0.5, 0.4705], ["C", 0.5, 0.8333, 0.4705], ["C", 0.5, 0.3333, 0.4705], ["C", 0.6667, 0.6667, 0.4705], ["C", 0.8333, 0.0, 0.4705], ["C", 0.6667, 0.1667, 0.4705], ["C", 0.8333, 0.5, 0.4705], ["C", 0.0, 0.8333, 0.4705], ["C", 0.0, 0.3333, 0.4705], ["Si", 0.1667, 0.6667, 0.4296], ["Si", 0.3333, 0.0, 0.4296], ["Si", 0.1667, 0.1667, 0.4296], ["Si", 0.3333, 0.5, 0.4296], ["Si", 0.5, 0.8333, 0.4296], ["Si", 0.5, 0.3333, 0.4296], ["Si", 0.6667, 0.6667, 0.4296], ["Si", 0.8333, 0.0, 0.4296], ["Si", 0.6667, 0.1667, 0.4296], ["Si", 0.8333, 0.5, 0.4296], ["Si", 0.0, 0.8333, 0.4296], ["Si", 0.0, 0.3333, 0.4296], ["C", 1.0, 0.5, 0.4161], ["C", 0.1667, 0.8333, 0.4161], ["C", 0.0, 0.0, 0.4161], ["C", 0.1667, 0.3333, 0.4161], ["C", 0.3333, 0.6667, 0.4161], ["C", 0.3333, 0.1667, 0.4161], ["C", 0.5, 0.5, 0.4161], ["C", 0.6667, 0.8333, 0.4161], ["C", 0.5, 1.0, 0.4161], ["C", 0.6667, 0.3333, 0.4161], ["C", 0.8333, 0.6667, 0.4161], ["C", 0.8333, 0.1667, 0.4161], ["Si", 1.0, 0.5, 0.3752], ["Si", 0.1667, 0.8333, 0.3752], ["Si", 0.0, 0.0, 0.3752], ["Si", 0.1667, 0.3333, 0.3752], ["Si", 0.3333, 0.6667, 0.3752], ["Si", 0.3333, 0.1667, 0.3752], ["Si", 0.5, 0.5, 0.3752], ["Si", 0.6667, 0.8333, 0.3752], ["Si", 0.5, 1.0, 0.3752], ["Si", 0.6667, 0.3333, 0.3752], ["Si", 0.8333, 0.6667, 0.3752], ["Si", 0.8333, 0.1667, 0.3752], ["C", 0.1667, 0.6667, 0.3615], ["C", 0.3333, 0.0, 0.3615], ["C", 0.1667, 0.1667, 0.3615], ["C", 0.3333, 0.5, 0.3615], ["C", 0.5, 0.8333, 0.3615], ["C", 0.5, 0.3333, 0.3615], ["C", 0.6667, 0.6667, 0.3615], ["C", 0.8333, 0.0, 0.3615], ["C", 0.6667, 0.1667, 0.3615], ["C", 0.8333, 0.5, 0.3615], ["C", 0.0, 0.8333, 0.3615], ["C", 0.0, 0.3333, 0.3615], ["H", 0.1667, 0.6667, 0.3383], ["H", 0.3333, 0.0, 0.3383], ["H", 0.1667, 0.1667, 0.3383], ["H", 0.3333, 0.5, 0.3383], ["H", 0.5, 0.8333, 0.3383], ["H", 0.5, 0.3333, 0.3383], ["H", 0.6667, 0.6667, 0.3383], ["H", 0.8333, 0.0, 0.3383], ["H", 0.6667, 0.1667, 0.3383], ["H", 0.8333, 0.5, 0.3383], ["H", 0.0, 0.8333, 0.3383], ["H", 0.0, 0.3333, 0.3383], ["Si", 0.0061, 0.4991, 0.9996], ["Si", 0.1724, 0.8354, 0.9975], ["Si", 0.9996, 0.9975, 0.0008], ["Si", 0.1713, 0.3333, 0.0007], ["Si", 0.3368, 0.6646, 0.0005], ["Si", 0.3358, 0.1671, 0.0008], ["Si", 0.5024, 0.4982, 1.0], ["Si", 0.6705, 0.8357, 0.9998], ["Si", 0.5065, 0.0012, 0.9993], ["Si", 0.67, 0.3362, 0.0005], ["Si", 0.8367, 0.6668, 0.0005], ["Si", 0.8356, 0.1677, 0.9999], ["C", 0.1704, 0.6687, 0.0127], ["C", 0.3376, 0.0001, 0.0122], ["C", 0.1674, 0.165, 0.0136], ["C", 0.3371, 0.4993, 0.0142], ["C", 0.5028, 0.833, 0.013], ["C", 0.5023, 0.3331, 0.0143], ["C", 0.6689, 0.6674, 0.013], ["C", 0.8348, 0.001, 0.014], ["C", 0.6696, 0.1688, 0.0134], ["C", 0.8393, 0.5013, 0.0132], ["C", 0.0049, 0.8326, 0.0131], ["C", 0.0033, 0.3324, 0.0133], ["Si", 0.1669, 0.6674, 0.054], ["Si", 0.334, 0.9996, 0.0539], ["Si", 0.1664, 0.1664, 0.0545], ["Si", 0.3341, 0.4998, 0.0547], ["Si", 0.5005, 0.8332, 0.0542], ["Si", 0.5002, 0.3332, 0.0547], ["Si", 0.6666, 0.6669, 0.0543], ["Si", 0.8333, 0.0002, 0.0546], ["Si", 0.6669, 0.167, 0.0543], ["Si", 0.8348, 0.5004, 0.0543], ["Si", 0.0013, 0.8328, 0.0542], ["Si", 0.0003, 0.3329, 0.0544], ["C", 0.1667, 0.5, 0.068], ["C", 0.3333, 0.8333, 0.068], ["C", 0.1667, 1.0, 0.068], ["C", 0.3333, 0.3333, 0.068], ["C", 0.5, 0.6667, 0.068], ["C", 0.5, 0.1667, 0.068], ["C", 0.6667, 0.5, 0.068], ["C", 0.8333, 0.8333, 0.068], ["C", 0.6667, 1.0, 0.068], ["C", 0.8333, 0.3333, 0.068], ["C", 0.0, 0.6667, 0.068], ["C", 0.0, 0.1667, 0.068], ["Si", 0.1667, 0.5, 0.109], ["Si", 0.3333, 0.8333, 0.109], ["Si", 0.1667, 1.0, 0.109], ["Si", 0.3333, 0.3333, 0.109], ["Si", 0.5, 0.6667, 0.109], ["Si", 0.5, 0.1667, 0.109], ["Si", 0.6667, 0.5, 0.109], ["Si", 0.8333, 0.8333, 0.109], ["Si", 0.6667, 1.0, 0.109], ["Si", 0.8333, 0.3333, 0.109], ["Si", 0.0, 0.6667, 0.109], ["Si", 0.0, 0.1667, 0.109], ["C", 0.1667, 0.6667, 0.1226], ["C", 0.3333, 0.0, 0.1226], ["C", 0.1667, 0.1667, 0.1226], ["C", 0.3333, 0.5, 0.1226], ["C", 0.5, 0.8333, 0.1226], ["C", 0.5, 0.3333, 0.1226], ["C", 0.6667, 0.6667, 0.1226], ["C", 0.8333, 0.0, 0.1226], ["C", 0.6667, 0.1667, 0.1226], ["C", 0.8333, 0.5, 0.1226], ["C", 0.0, 0.8333, 0.1226], ["C", 0.0, 0.3333, 0.1226], ["Si", 0.1667, 0.6667, 0.1635], ["Si", 0.3333, 0.0, 0.1635], ["Si", 0.1667, 0.1667, 0.1635], ["Si", 0.3333, 0.5, 0.1635], ["Si", 0.5, 0.8333, 0.1635], ["Si", 0.5, 0.3333, 0.1635], ["Si", 0.6667, 0.6667, 0.1635], ["Si", 0.8333, 0.0, 0.1635], ["Si", 0.6667, 0.1667, 0.1635], ["Si", 0.8333, 0.5, 0.1635], ["Si", 0.0, 0.8333, 0.1635], ["Si", 0.0, 0.3333, 0.1635], ["C", 1.0, 0.5, 0.177], ["C", 0.1667, 0.8333, 0.177], ["C", 0.0, 0.0, 0.177], ["C", 0.1667, 0.3333, 0.177], ["C", 0.3333, 0.6667, 0.177], ["C", 0.3333, 0.1667, 0.177], ["C", 0.5, 0.5, 0.177], ["C", 0.6667, 0.8333, 0.177], ["C", 0.5, 1.0, 0.177], ["C", 0.6667, 0.3333, 0.177], ["C", 0.8333, 0.6667, 0.177], ["C", 0.8333, 0.1667, 0.177], ["Si", 1.0, 0.5, 0.218], ["Si", 0.1667, 0.8333, 0.218], ["Si", 0.0, 0.0, 0.218], ["Si", 0.1667, 0.3333, 0.218], ["Si", 0.3333, 0.6667, 0.218], ["Si", 0.3333, 0.1667, 0.218], ["Si", 0.5, 0.5, 0.218], ["Si", 0.6667, 0.8333, 0.218], ["Si", 0.5, 1.0, 0.218], ["Si", 0.6667, 0.3333, 0.218], ["Si", 0.8333, 0.6667, 0.218], ["Si", 0.8333, 0.1667, 0.218], ["C", 0.1667, 0.6667, 0.2316], ["C", 0.3333, 0.0, 0.2316], ["C", 0.1667, 0.1667, 0.2316], ["C", 0.3333, 0.5, 0.2316], ["C", 0.5, 0.8333, 0.2316], ["C", 0.5, 0.3333, 0.2316], ["C", 0.6667, 0.6667, 0.2316], ["C", 0.8333, 0.0, 0.2316], ["C", 0.6667, 0.1667, 0.2316], ["C", 0.8333, 0.5, 0.2316], ["C", 0.0, 0.8333, 0.2316], ["C", 0.0, 0.3333, 0.2316], ["H", 0.1667, 0.6667, 0.2548], ["H", 0.3333, 0.0, 0.2548], ["H", 0.1667, 0.1667, 0.2548], ["H", 0.3333, 0.5, 0.2548], ["H", 0.5, 0.8333, 0.2548], ["H", 0.5, 0.3333, 0.2548], ["H", 0.6667, 0.6667, 0.2548], ["H", 0.8333, 0.0, 0.2548], ["H", 0.6667, 0.1667, 0.2548], ["H", 0.8333, 0.5, 0.2548], ["H", 0.0, 0.8333, 0.2548], ["H", 0.0, 0.3333, 0.2548], ["O", 0.5186, 0.71, 0.6768], ["O", 0.5396, 0.9219, 0.9081], ["O", 0.6168, 0.0628, 0.7964], ["Ta", 0.1189, 0.5413, 0.7358], ["O", 0.0869, 0.1447, 0.8043], ["O", 0.6496, 0.8359, 0.6299], ["O", 0.9806, 0.6121, 0.6755], ["O", 0.1861, 0.8469, 0.9613], ["O", 0.142, 0.9589, 0.6777], ["O", 0.0324, 0.9079, 0.8371], ["O", 0.1745, 0.2568, 0.7478], ["Ta", 0.2943, 0.9962, 0.6553], ["O", 0.3164, 0.8217, 0.6718], ["O", 0.1787, 0.3183, 0.627], ["Ta", 0.4427, 0.909, 0.8097], ["O", 0.491, 0.5037, 0.7768], ["Ga", 0.3694, 0.5678, 0.7874], ["Ta", 0.1821, 0.5135, 0.9391], ["O", 0.3116, 0.1338, 0.6273], ["O", 0.4554, 0.7454, 0.8054], ["O", 0.1921, 0.5726, 0.6987], ["O", 0.5992, 0.0136, 0.6871], ["Ta", 0.1662, 0.3015, 0.8819], ["O", 0.1936, 0.187, 0.9129], ["O", 0.0915, 0.7017, 0.7402], ["Ta", 0.5112, 0.8724, 0.6613], ["O", 0.9966, 0.0343, 0.6285], ["O", 0.0408, 0.3607, 0.9108], ["O", 0.3509, 0.0125, 0.9014], ["Ta", 0.6869, 0.4929, 0.936], ["O", 0.0275, 0.4926, 0.9643], ["O", 0.6025, 0.4202, 0.8218], ["Ta", 0.1982, 0.0815, 0.8234], ["O", 0.019, 0.8594, 0.9182], ["O", 0.2013, 0.6766, 0.9191], ["Ta", 0.1396, 0.5987, 0.6593], ["O", 0.8829, 0.601, 0.8293], ["O", 0.3243, 0.8762, 0.7756], ["Ta", 0.5627, 0.1881, 0.712], ["O", 0.0089, 0.2395, 0.8579], ["Ga", 0.8745, 0.3563, 0.8975], ["O", 0.7137, 0.3478, 0.7858], ["O", 0.6649, 0.5207, 0.6763], ["O", 0.8234, 0.4804, 0.9143], ["O", 0.4458, 0.1441, 0.6777], ["O", 0.8074, 0.6512, 0.6299], ["Ta", 0.2068, 0.9042, 0.7491], ["O", 0.5093, 0.3542, 0.9174], ["O", 0.269, 0.9253, 0.8274], ["O", 0.0518, 0.3938, 0.6628], ["O", 0.2051, 0.4286, 0.8049], ["O", 0.8372, 0.1689, 0.6292], ["Ta", 0.3385, 0.3146, 0.9382], ["O", 0.5019, 0.4841, 0.9643], ["O", 0.8947, 0.3227, 0.8109], ["Ta", 0.1889, 0.8472, 0.9189], ["O", 0.9517, 0.3754, 0.7506], ["O", 0.1091, 0.7621, 0.8796], ["O", 0.9186, 0.4289, 0.8607], ["O", 0.814, 0.8147, 0.6787], ["Ta", 0.6571, 0.6756, 0.6573], ["Ta", 0.8543, 0.8451, 0.9366], ["Ta", 0.0724, 0.7523, 0.8413], ["O", 0.5288, 0.9998, 0.964], ["O", 0.038, 0.9499, 0.7324], ["O", 0.1402, 0.974, 0.7801], ["O", 0.672, 0.1467, 0.7398], ["O", 0.2947, 0.6462, 0.6294], ["O", 0.676, 0.3576, 0.9656], ["Ta", 0.008, 0.2034, 0.6496], ["O", 0.363, 0.0246, 0.7269], ["Ga", 0.983, 0.9507, 0.694], ["O", 0.3307, 0.1769, 0.9655], ["Ta", 0.087, 0.4294, 0.8336], ["O", 0.9949, 0.1244, 0.6858], ["O", 0.9817, 0.9778, 0.9661], ["Ta", 0.7933, 0.4694, 0.6598], ["O", 0.5151, 0.5335, 0.629], ["O", 0.7089, 0.669, 0.9192], ["O", 0.6362, 0.2385, 0.8582], ["O", 0.9823, 0.5192, 0.6274], ["Ta", 0.7618, 0.3921, 0.83], ["Ta", 0.5295, 0.3551, 0.7824], ["O", 0.6817, 0.3443, 0.6288], ["O", 0.1739, 0.8282, 0.6282], ["Ta", 0.5352, 0.0632, 0.8831], ["O", 0.4994, 0.9471, 0.8513], ["O", 0.8202, 0.9788, 0.9175], ["O", 0.8245, 0.1606, 0.9644], ["O", 0.4834, 0.9857, 0.6291], ["O", 0.2444, 0.2057, 0.8555], ["O", 0.8266, 0.6664, 0.9647], ["O", 0.241, 0.4786, 0.8623], ["O", 0.7333, 0.3275, 0.6893], ["O", 0.3296, 0.6459, 0.9653], ["O", 0.6836, 0.8525, 0.9635], ["Ta", 0.0501, 0.0926, 0.7632], ["Ta", 0.7912, 0.2122, 0.7722], ["O", 0.2817, 0.5944, 0.7558], ["O", 0.3762, 0.1906, 0.7978], ["O", 0.1896, 0.3455, 0.9648], ["O", 0.8695, 0.0893, 0.7665], ["O", 0.1468, 0.6303, 0.8266], ["Ta", 0.682, 0.017, 0.9383], ["O", 0.5419, 0.3067, 0.7398], ["O", 0.3088, 0.4613, 0.9168], ["O", 0.7166, 0.1771, 0.9086]]}, "definitions": "The barrier for holes is the channel's valence edge less the insulator's, and that for electrons is the insulator's conduction edge less the channel's. By our own rule, the glass's valence edge passes over one filled level for every 20 anions, which in oxides usually puts it 0.2 to 0.7 eV under the highest, and with nitrogen can put it further. Its conduction edge passes over up to as many empty levels that are spread over fewer than ten atoms.", "run_times": ["r²SCAN and HSE06 on the channel's crystal (8 atoms): 8 s on 16 vCPUs (Intel Xeon).", "melt, quench and vibrations of the glass with PET-MAD, 6 runs (102 atoms): 1,835 to 2,426 s each on 4 vCPUs (AMD EPYC).", "r²SCAN relaxation of the glass in the DFT code, 6 runs (102 atoms): 229 to 603 s each on 16 vCPUs (AMD EPYC).", "levels of the glass in the DFT code, once with HSE06 and twice with dielectric-dependent PBE0, 6 runs (102 atoms): 253 to 460 s each on 16 vCPUs (AMD EPYC, Intel Xeon).", "melt and quench of the insulator on the channel with PET-MAD, 10 runs (275 atoms): 1,042 to 1,812 s each on 16 vCPUs (AMD EPYC).", "r²SCAN relaxation of the stack in the DFT code, 10 runs (371 atoms): 186 to 407 s each on 16 vCPUs (AMD EPYC, Intel Xeon)."]}